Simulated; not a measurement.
{"formula": "Cs2Na2ThO4", "space_group": "C2/m", "property": "Bader charges", "method": {"name": "r²SCAN, with Bader's analysis of the density", "program": "our DFT code", "known_error": "In our tests on over 100 crystals, our DFT code's and VASP's mean charges of an element differed by 0.01 e in the median, and by about 0.3 e at most, in perchlorates, where our DFT code's match a calculation with all the electrons."}, "notes": ["A Bader charge is not an oxidation state: in a salt it's usually smaller, and in an alloy it also counts how the atoms share the space.", "Our own script averages the atoms' charges, and gives any maximum of the density on a bond between two like atoms of a non-metal or metalloid to those atoms.", "The values leave out spin–orbit coupling.", "The remaining notes are on the crystal's structure and ground state.", "The gap in r²SCAN is typically 20 to 30% too narrow, by our tests.", "With spin–orbit coupling a gap in r²SCAN is usually too narrow, so it needn't be nearer the real one than the gap without."], "structure": {"cell": {"a": 13.729, "b": 3.803, "c": 9.569, "beta": 131.4}, "sites": [["Cs", "4i", 0.1627, 0, 0.7604], ["Na", "4i", 0.3474, 0, 0.6216], ["Th", "2a", 0, 0, 0], ["O", "4i", 0.199, 0, 0.2953], ["O", "4i", 0.4409, 0, 0.0847]], "relaxed_in": "r²SCAN", "starting_structure": "a calculated one from the Alexandria database"}, "values": {"mean_charges_e": {"Cs": 0.78, "Na": 0.84, "Th": 2.62, "O": -1.46}, "mean_basin_volumes_Å3": {"Cs": 36.5, "Na": 9.5, "Th": 19.1, "O": 18.9}}, "ground_state": {"method": "r²SCAN", "program": "our DFT code", "energy_above_hull_meV_per_atom": 0, "magnetic_order": "none"}, "run_times": {"this_property": ["Our DFT code, r²SCAN single point with Bader charges (9 atoms, 240 k-points): 17 s on 4 vCPUs (Intel Xeon)."]}}